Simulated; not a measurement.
{"material": "amorphous Tm₀.₆Ga₀.₄O₁.₅ on InGaAs₂", "family": "amorphous insulators on silicon, germanium and other cubic channels", "design": {"channel": "InGaAs2", "host": "Tm", "guest": "Ga", "share": 0.4, "nitrogen": 0}, "what": "one periodic stack of amorphous Tm₀.₆Ga₀.₄O₁.₅ and InGaAs₂(001), with two interfaces", "formula": "Ga48In24Tm36As40O102", "method": "A stack is periodic, with two abrupt interfaces on InGaAs₂(001), and has no native oxide, interlayer, hydrogen or fixed charge. Both of the channel's faces end in Ga and In. The insulator has just enough extra anions to take the electrons of the faces' cut bonds. The channel is an unstrained, ordered cell of eight atoms, and not a random alloy. The insulator was melted and quenched between the faces by the learned potential PET-MAD, with every mass set to 25 u, under restraints that keep the channel whole, its back bonds free of anions, the anions apart and the film unpolarised. Then r²SCAN relaxed it for up to about eight steps at one k-point, with the channel's inner planes held, and lined up the two sides by the potentials at their atoms. The insulator's edges are medians over 6 cells of the glass alone, which PET-MAD quenched and r²SCAN relaxed. They are from PBE0 with 1/ε∞ of exact exchange, in one snapshot of PET-MAD's zero-point and 300 K vibrations. The channel's edges are HSE06's at r²SCAN's lattice, with the valence edge raised as spin–orbit coupling raises r²SCAN's. The code is our DFT code, but for the channel's lattice and spin–orbit shift and the glass's ε∞, which are VASP's.", "check_against_measurements": {"summary": "This method failed its check, against internal photoemission from one group on 12 channels and photoemission from seven groups on silicon. Between channels, a change in the insulator's conduction edge over the channel's valence edge was 0.68 eV off (root mean square), where 0.5 was allowed and predicting no change gives 0.70. A change of insulator was 0.69 eV off for electrons, against 0.64, and 0.87 for holes, against 0.92. Without silica, both were about twice as far off as predicting no change. Against internal photoemission, the conduction edges of insulators other than silica lay 0.5 eV too low on silicon, on average, and 0.5 eV too high on germanium. Barriers for holes were 0.7 eV too high on average, and Al₂O₃'s and HfO₂'s on silicon 0.9 to 2.3 eV too high. Nine of the alloy channels weren't compared, SiGe among them. The channel's gap, which the barrier for electrons subtracts, is unchecked, as are the density, the permittivity and the bonds.", "properties": {}}, "known_limit": "Where our DFT code holds a lanthanide's 4f shell in the core, it uses pslibrary's PAW files with an added f projector. That projector was set by agreement with VASP, so a repeat in VASP isn't wholly independent.", "caveats": ["The potential feels no long-range field, and it sets where the ions near the interface end up, and so the interface's dipole. Melting eight pairs again in r²SCAN moved their mean barriers by up to 0.7 eV, and the standard errors leave that out.", "A stack has a gap if r²SCAN gives it over 0.3 eV at its one k-point. The others are averaged in, and the mean is unsound if they are the majority.", "The learned potential treated Tm as Lu. DFT has Tm with its 4f shell in the core, so the edges leave out any 4f levels.", "By our own rule, a cell is partly crystallised if its cations' strongest Bragg peak is over half a perfect crystal's. Glassy ones have 0.15 to 0.4 of it, and some lie between.", "The hybrid's gaps of these glasses can miss those of real films by about 2 eV either way. Silica's is 9.9 eV against a measured 8.9 (Afanas'ev and Stesmans, 2000)."], "this_stack": {"electron_barrier_ev": 2.465, "hole_barrier_ev": 2.251, "r2scan_gap_at_one_k_point_ev": 1.51}, "mean_of_all_stacks": {"electron_barrier_ev": 2.121, "hole_barrier_ev": 2.596, "percent_with_a_gap": 100.0}, "partly_crystallised": false, "strongest_bragg_peak_of_the_cations": 0.198, "mean_atom_of_the_channel_faces": {"bonds_to_insulator_anions": 2.188, "bonds_to_insulator_cations": 0.188, "bonds_along_the_face": 0.0, "share_with_under_four_bonds": 0.062}, "largest_force_left_ev_angstrom": 0.065, "quench_ps": 13.8, "structure_from_learned_potential": {"lattice_angstrom": [[11.782, 0.0, 0.0], [0.0, 11.782, 0.0], [0.0, 0.0, 32.837]], "sites_fractional": [["Ga", 0.991, 0.0247, 0.4421], ["In", 0.2176, 0.1961, 0.4494], ["Ga", 0.9944, 0.459, 0.447], ["In", 0.2847, 0.7796, 0.4596], ["Ga", 0.5346, 0.9907, 0.4502], ["In", 0.7492, 0.2634, 0.4545], ["Ga", 0.5126, 0.5356, 0.4357], ["In", 0.7617, 0.7275, 0.4536], ["As", 0.1252, 0.3574, 0.4031], ["As", 0.3943, 0.1126, 0.4089], ["As", 0.1151, 0.874, 0.4087], ["As", 0.3778, 0.6512, 0.4003], ["As", 0.6157, 0.3779, 0.4031], ["As", 0.8734, 0.1443, 0.4015], ["As", 0.6374, 0.865, 0.4041], ["As", 0.8967, 0.6128, 0.407], ["Ga", 0.0005, 0.253, 0.3565], ["In", 0.2497, 0.9957, 0.3609], ["Ga", 0.0066, 0.7512, 0.3609], ["In", 0.251, 0.5029, 0.3593], ["Ga", 0.498, 0.2483, 0.3603], ["In", 0.752, 0.0023, 0.3582], ["Ga", 0.5079, 0.7577, 0.3574], ["In", 0.7528, 0.5016, 0.3588], ["As", 0.1151, 0.125, 0.3139], ["As", 0.385, 0.375, 0.3139], ["As", 0.1151, 0.625, 0.3139], ["As", 0.385, 0.875, 0.3139], ["As", 0.6151, 0.125, 0.3139], ["As", 0.885, 0.375, 0.3139], ["As", 0.6151, 0.625, 0.3139], ["As", 0.885, 0.875, 0.3139], ["Ga", 0.0, 0.0, 0.2691], ["In", 0.25, 0.25, 0.2691], ["Ga", 0.0, 0.5, 0.2691], ["In", 0.25, 0.75, 0.2691], ["Ga", 0.5, 0.0, 0.2691], ["In", 0.75, 0.25, 0.2691], ["Ga", 0.5, 0.5, 0.2691], ["In", 0.75, 0.75, 0.2691], ["As", 0.1151, 0.375, 0.2242], ["As", 0.385, 0.125, 0.2242], ["As", 0.1151, 0.875, 0.2242], ["As", 0.385, 0.625, 0.2242], ["As", 0.6151, 0.375, 0.2242], ["As", 0.885, 0.125, 0.2242], ["As", 0.6151, 0.875, 0.2242], ["As", 0.885, 0.625, 0.2242], ["Ga", 0.0, 0.25, 0.1794], ["In", 0.25, 0.0, 0.1794], ["Ga", 0.0, 0.75, 0.1794], ["In", 0.25, 0.5, 0.1794], ["Ga", 0.5, 0.25, 0.1794], ["In", 0.75, 0.0, 0.1794], ["Ga", 0.5, 0.75, 0.1794], ["In", 0.75, 0.5, 0.1794], ["As", 0.1151, 0.125, 0.1345], ["As", 0.385, 0.375, 0.1345], ["As", 0.1151, 0.625, 0.1345], ["As", 0.385, 0.875, 0.1345], ["As", 0.6151, 0.125, 0.1345], ["As", 0.885, 0.375, 0.1345], ["As", 0.6151, 0.625, 0.1345], ["As", 0.885, 0.875, 0.1345], ["Ga", 0.9988, 0.9987, 0.0921], ["In", 0.2452, 0.2545, 0.0933], ["Ga", 0.9936, 0.5073, 0.0906], ["In", 0.2606, 0.7398, 0.0875], ["Ga", 0.5006, 0.9965, 0.0902], ["In", 0.7456, 0.2569, 0.0894], ["Ga", 0.504, 0.5014, 0.0869], ["In", 0.748, 0.7523, 0.0885], ["As", 0.1139, 0.3826, 0.0488], ["As", 0.3747, 0.1216, 0.0516], ["As", 0.1171, 0.8747, 0.0469], ["As", 0.3976, 0.626, 0.0356], ["As", 0.627, 0.3879, 0.0404], ["As", 0.8778, 0.1173, 0.0476], ["As", 0.6203, 0.8828, 0.0413], ["As", 0.8714, 0.6182, 0.0415], ["Ga", 0.0081, 0.2362, 0.0111], ["In", 0.2181, 0.029, 0.0047], ["Ga", 0.9649, 0.7797, 0.0112], ["In", 0.2811, 0.4591, 0.0014], ["Ga", 0.4956, 0.2489, 0.0112], ["In", 0.7225, 0.041, 0.9954], ["Ga", 0.5431, 0.748, 0.9896], ["In", 0.7379, 0.5199, 0.9802], ["Ga", 0.5676, 0.8492, 0.6969], ["O", 0.901, 0.1944, 0.7219], ["Tm", 0.4478, 0.636, 0.6675], ["Tm", 0.8824, 0.8046, 0.8239], ["O", 0.3219, 0.7322, 0.886], ["Ga", 0.0208, 0.4092, 0.9489], ["Tm", 0.9868, 0.9171, 0.6256], ["O", 0.9024, 0.9642, 0.6834], ["Tm", 0.5919, 0.1573, 0.5416], ["Ga", 0.9234, 0.818, 0.9172], ["O", 0.5253, 0.6536, 0.7617], ["Ga", 0.9041, 0.2436, 0.7773], ["Ga", 0.4985, 0.2838, 0.7191], ["O", 0.4479, 0.8759, 0.4857], ["Ga", 0.4532, 0.8155, 0.8954], ["O", 0.0469, 0.7254, 0.9109], ["O", 0.3138, 0.8969, 0.761], ["O", 0.7686, 0.1818, 0.6513], ["O", 0.6123, 0.1639, 0.7163], ["O", 0.8981, 0.9724, 0.4841], ["Tm", 0.7568, 0.308, 0.7015], ["O", 0.3764, 0.5387, 0.8141], ["O", 0.9606, 0.6263, 0.8165], ["O", 0.1161, 0.9544, 0.576], ["Tm", 0.7628, 0.9619, 0.5277], ["O", 0.7719, 0.3462, 0.7655], ["Ga", 0.4339, 0.9567, 0.5348], ["O", 0.1477, 0.8427, 0.6435], ["Tm", 0.0727, 0.2872, 0.8449], ["Ga", 0.393, 0.6002, 0.8673], ["O", 0.1134, 0.4775, 0.65], ["O", 0.7331, 0.7745, 0.516], ["O", 0.3358, 0.5634, 0.7107], ["O", 0.1276, 0.0343, 0.7249], ["Tm", 0.8305, 0.2497, 0.5965], ["O", 0.7682, 0.5886, 0.7362], ["O", 0.971, 0.3903, 0.7996], ["O", 0.1104, 0.0743, 0.4762], ["O", 0.5943, 0.5441, 0.5426], ["O", 0.6386, 0.0667, 0.4829], ["Tm", 0.2005, 0.079, 0.6101], ["Ga", 0.323, 0.3826, 0.8399], ["Tm", 0.1209, 0.8715, 0.7733], ["Ga", 0.4217, 0.0092, 0.771], ["O", 0.4607, 0.299, 0.8371], ["O", 0.9163, 0.957, 0.8919], ["Tm", 0.1182, 0.665, 0.6724], ["O", 0.1742, 0.3987, 0.9549], ["Tm", 0.4035, 0.1292, 0.8489], ["Tm", 0.6885, 0.0124, 0.7718], ["O", 0.4107, 0.8022, 0.6915], ["Ga", 0.5164, 0.5124, 0.7885], ["Tm", 0.1597, 0.7357, 0.8599], ["Tm", 0.8842, 0.7028, 0.5556], ["O", 0.58, 0.9644, 0.6562], ["Ga", 0.6332, 0.1147, 0.6615], ["O", 0.384, 0.4569, 0.8893], ["O", 0.9291, 0.2843, 0.9645], ["O", 0.5339, 0.1529, 0.6162], ["O", 0.3465, 0.2645, 0.7194], ["Tm", 0.0467, 0.916, 0.518], ["O", 0.2775, 0.4864, 0.5561], ["O", 0.0601, 0.8633, 0.8323], ["O", 0.4898, 0.5319, 0.6158], ["O", 0.0417, 0.1757, 0.7943], ["O", 0.5791, 0.3574, 0.6779], ["O", 0.2436, 0.2477, 0.8712], ["Tm", 0.2611, 0.4056, 0.6912], ["Ga", 0.8777, 0.8353, 0.7132], ["Ga", 0.996, 0.0893, 0.6972], ["O", 0.5807, 0.9623, 0.5547], ["Tm", 0.5582, 0.7132, 0.5199], ["Tm", 0.3377, 0.7085, 0.7536], ["O", 0.0072, 0.3913, 0.8933], ["O", 0.3572, 0.9469, 0.5844], ["O", 0.0793, 0.6773, 0.5701], ["O", 0.6017, 0.6397, 0.4632], ["O", 0.2309, 0.6106, 0.4818], ["Ga", 0.3343, 0.2383, 0.5375], ["O", 0.6937, 0.3667, 0.5942], ["O", 0.6461, 0.6613, 0.9641], ["O", 0.5419, 0.0934, 0.8025], ["O", 0.927, 0.7319, 0.6723], ["Tm", 0.8219, 0.3433, 0.9026], ["O", 0.783, 0.1537, 0.8014], ["O", 0.4434, 0.1948, 0.9112], ["Ga", 0.0162, 0.4282, 0.694], ["O", 0.5261, 0.6879, 0.8743], ["O", 0.8969, 0.3565, 0.4756], ["Tm", 0.1081, 0.5358, 0.7925], ["O", 0.7679, 0.1276, 0.5576], ["O", 0.8676, 0.4357, 0.6761], ["Tm", 0.5366, 0.3447, 0.8974], ["Ga", 0.2868, 0.4739, 0.4992], ["Tm", 0.1909, 0.201, 0.7568], ["O", 0.3299, 0.0438, 0.6548], ["O", 0.4005, 0.7122, 0.5535], ["O", 0.4102, 0.1093, 0.522], ["O", 0.9005, 0.5119, 0.9473], ["O", 0.4812, 0.8455, 0.9507], ["O", 0.6246, 0.4763, 0.8272], ["Tm", 0.4996, 0.3511, 0.6199], ["O", 0.6713, 0.4354, 0.9275], ["Tm", 0.9502, 0.0879, 0.9348], ["O", 0.0438, 0.0928, 0.6418], ["Ga", 0.7188, 0.5111, 0.5756], ["Ga", 0.9377, 0.4175, 0.5266], ["O", 0.2913, 0.6599, 0.627], ["Tm", 0.6907, 0.613, 0.8724], ["O", 0.5703, 0.1324, 0.9836], ["Tm", 0.4684, 0.0341, 0.9414], ["O", 0.8351, 0.528, 0.5373], ["Ga", 0.5481, 0.4128, 0.5178], ["O", 0.9461, 0.8378, 0.7617], ["O", 0.1803, 0.766, 0.7193], ["O", 0.7533, 0.9356, 0.8237], ["Tm", 0.6348, 0.2801, 0.807], ["Tm", 0.7842, 0.6141, 0.6712], ["O", 0.8185, 0.4833, 0.8618], ["Ga", 0.6774, 0.6985, 0.7588], ["O", 0.8942, 0.8847, 0.5693], ["O", 0.3886, 0.3266, 0.9791], ["O", 0.9812, 0.3424, 0.5729], ["O", 0.5371, 0.9403, 0.7431], ["O", 0.453, 0.9659, 0.8797], ["O", 0.44, 0.4725, 0.4827], ["O", 0.9286, 0.1869, 0.8813], ["O", 0.9126, 0.8692, 0.9709], ["O", 0.2028, 0.817, 0.5145], ["O", 0.6182, 0.7055, 0.6781], ["O", 0.2084, 0.3646, 0.8014], ["Tm", 0.971, 0.5719, 0.8822], ["O", 0.6517, 0.3042, 0.505], ["O", 0.2977, 0.0609, 0.9505], ["Tm", 0.2315, 0.7946, 0.5824], ["O", 0.0702, 0.5472, 0.7252], ["O", 0.7728, 0.0837, 0.9374], ["O", 0.1025, 0.1454, 0.9773], ["O", 0.1434, 0.5555, 0.8571], ["O", 0.3187, 0.3651, 0.6332], ["O", 0.2633, 0.3165, 0.4956], ["O", 0.7736, 0.6287, 0.6059], ["O", 0.201, 0.7045, 0.7951], ["O", 0.0539, 0.4977, 0.4999], ["O", 0.8313, 0.7219, 0.8865], ["Ga", 0.3724, 0.5856, 0.5846], ["Ga", 0.1037, 0.6538, 0.5133], ["Tm", 0.7871, 0.0766, 0.8637], ["O", 0.7227, 0.8392, 0.7323], ["Tm", 0.1642, 0.392, 0.5953], ["Tm", 0.2589, 0.9138, 0.6933], ["O", 0.4684, 0.3144, 0.5532], ["O", 0.9803, 0.7444, 0.5003], ["O", 0.2228, 0.2241, 0.5751], ["O", 0.3132, 0.1049, 0.7928], ["Ga", 0.4564, 0.0117, 0.6234], ["O", 0.7341, 0.6835, 0.8113], ["Tm", 0.2715, 0.2416, 0.9356], ["O", 0.6831, 0.249, 0.8712], ["O", 0.1109, 0.3092, 0.7095], ["O", 0.5324, 0.3762, 0.7618], ["Tm", 0.824, 0.5095, 0.795]]}, "structure_after_r2scan": {"lattice_angstrom": [[11.782, 0.0, 0.0], [0.0, 11.782, 0.0], [0.0, 0.0, 32.837]], "sites_fractional": [["Ga", 0.9821, 0.0255, 0.4409], ["In", 0.21, 0.1936, 0.4488], ["Ga", 0.9833, 0.4517, 0.4462], ["In", 0.2727, 0.7773, 0.4586], ["Ga", 0.5299, 0.9942, 0.4494], ["In", 0.7331, 0.2501, 0.4556], ["Ga", 0.5096, 0.5356, 0.434], ["In", 0.7692, 0.7243, 0.4564], ["As", 0.1199, 0.3556, 0.4027], ["As", 0.3898, 0.115, 0.4085], ["As", 0.1087, 0.8733, 0.408], ["As", 0.3748, 0.6539, 0.3996], ["As", 0.61, 0.3742, 0.403], ["As", 0.8675, 0.1471, 0.4006], ["As", 0.6379, 0.8631, 0.406], ["As", 0.894, 0.61, 0.406], ["Ga", 0.9979, 0.2509, 0.3561], ["In", 0.2481, 0.9944, 0.3613], ["Ga", 0.0037, 0.7486, 0.3605], ["In", 0.2493, 0.5013, 0.3602], ["Ga", 0.495, 0.2471, 0.3598], ["In", 0.7499, 0.9999, 0.3589], ["Ga", 0.5094, 0.7593, 0.3581], ["In", 0.7493, 0.4981, 0.3595], ["As", 0.1151, 0.125, 0.3139], ["As", 0.385, 0.375, 0.3139], ["As", 0.1151, 0.625, 0.3139], ["As", 0.385, 0.875, 0.3139], ["As", 0.6151, 0.125, 0.3139], ["As", 0.885, 0.375, 0.3139], ["As", 0.6151, 0.625, 0.3139], ["As", 0.885, 0.875, 0.3139], ["Ga", 0.0, 0.0, 0.2691], ["In", 0.25, 0.25, 0.2691], ["Ga", 0.0, 0.5, 0.2691], ["In", 0.25, 0.75, 0.2691], ["Ga", 0.5, 0.0, 0.2691], ["In", 0.75, 0.25, 0.2691], ["Ga", 0.5, 0.5, 0.2691], ["In", 0.75, 0.75, 0.2691], ["As", 0.1151, 0.375, 0.2242], ["As", 0.385, 0.125, 0.2242], ["As", 0.1151, 0.875, 0.2242], ["As", 0.385, 0.625, 0.2242], ["As", 0.6151, 0.375, 0.2242], ["As", 0.885, 0.125, 0.2242], ["As", 0.6151, 0.875, 0.2242], ["As", 0.885, 0.625, 0.2242], ["Ga", 0.0, 0.25, 0.1794], ["In", 0.25, 0.0, 0.1794], ["Ga", 0.0, 0.75, 0.1794], ["In", 0.25, 0.5, 0.1794], ["Ga", 0.5, 0.25, 0.1794], ["In", 0.75, 0.0, 0.1794], ["Ga", 0.5, 0.75, 0.1794], ["In", 0.75, 0.5, 0.1794], ["As", 0.1151, 0.125, 0.1345], ["As", 0.385, 0.375, 0.1345], ["As", 0.1151, 0.625, 0.1345], ["As", 0.385, 0.875, 0.1345], ["As", 0.6151, 0.125, 0.1345], ["As", 0.885, 0.375, 0.1345], ["As", 0.6151, 0.625, 0.1345], ["As", 0.885, 0.875, 0.1345], ["Ga", 0.0, 0.9971, 0.0919], ["In", 0.2446, 0.2549, 0.0929], ["Ga", 0.9944, 0.5063, 0.0899], ["In", 0.2618, 0.7382, 0.0871], ["Ga", 0.5007, 0.9956, 0.0899], ["In", 0.7462, 0.2564, 0.0893], ["Ga", 0.5038, 0.5014, 0.0862], ["In", 0.749, 0.7512, 0.0878], ["As", 0.1106, 0.3785, 0.0475], ["As", 0.3752, 0.1217, 0.052], ["As", 0.1193, 0.8747, 0.0469], ["As", 0.3969, 0.6238, 0.0347], ["As", 0.6276, 0.387, 0.04], ["As", 0.8758, 0.1133, 0.0482], ["As", 0.6191, 0.8807, 0.0408], ["As", 0.8729, 0.6168, 0.0403], ["Ga", 0.0061, 0.2284, 0.0102], ["In", 0.2212, 0.0283, 0.0042], ["Ga", 0.9669, 0.7803, 0.011], ["In", 0.2786, 0.4557, 0.0006], ["Ga", 0.4945, 0.2487, 0.0109], ["In", 0.7201, 0.0414, 0.9958], ["Ga", 0.5448, 0.7445, 0.9883], ["In", 0.7377, 0.5146, 0.9791], ["Ga", 0.5569, 0.8449, 0.6949], ["O", 0.887, 0.1896, 0.721], ["Tm", 0.4366, 0.6327, 0.6647], ["Tm", 0.8763, 0.7964, 0.8255], ["O", 0.3159, 0.7251, 0.8879], ["Ga", 0.0187, 0.3966, 0.9482], ["Tm", 0.9749, 0.9171, 0.6245], ["O", 0.8943, 0.9586, 0.6837], ["Tm", 0.581, 0.1655, 0.5429], ["Ga", 0.9183, 0.8087, 0.9176], ["O", 0.5184, 0.6491, 0.765], ["Ga", 0.8962, 0.2354, 0.7766], ["Ga", 0.4854, 0.2948, 0.7185], ["O", 0.4397, 0.8818, 0.4837], ["Ga", 0.4497, 0.8068, 0.8949], ["O", 0.0435, 0.7182, 0.9116], ["O", 0.3072, 0.8921, 0.7588], ["O", 0.7513, 0.1821, 0.6517], ["O", 0.5942, 0.171, 0.7152], ["O", 0.8868, 0.9742, 0.4823], ["Tm", 0.7414, 0.3069, 0.703], ["O", 0.3649, 0.5295, 0.8145], ["O", 0.9592, 0.6189, 0.8169], ["O", 0.1046, 0.9551, 0.5747], ["Tm", 0.7511, 0.9659, 0.527], ["O", 0.7657, 0.3394, 0.7671], ["Ga", 0.4238, 0.962, 0.5329], ["O", 0.1343, 0.8397, 0.6419], ["Tm", 0.0654, 0.2721, 0.8442], ["Ga", 0.3802, 0.5896, 0.8686], ["O", 0.0957, 0.4777, 0.6477], ["O", 0.7207, 0.7762, 0.5166], ["O", 0.3285, 0.5626, 0.7092], ["O", 0.1184, 0.0311, 0.7222], ["Tm", 0.8212, 0.2498, 0.5979], ["O", 0.7577, 0.5808, 0.7362], ["O", 0.9678, 0.3818, 0.7996], ["O", 0.1015, 0.0732, 0.4748], ["O", 0.5837, 0.5471, 0.5399], ["O", 0.6353, 0.0791, 0.48], ["Tm", 0.1873, 0.0816, 0.6087], ["Ga", 0.3157, 0.374, 0.8381], ["Tm", 0.1132, 0.8673, 0.773], ["Ga", 0.416, 0.0038, 0.769], ["O", 0.4507, 0.2874, 0.834], ["O", 0.9066, 0.9447, 0.8905], ["Tm", 0.1042, 0.663, 0.6717], ["O", 0.1715, 0.3909, 0.9548], ["Tm", 0.3919, 0.1201, 0.8477], ["Tm", 0.6837, 0.9988, 0.7718], ["O", 0.4006, 0.7993, 0.6888], ["Ga", 0.5102, 0.5078, 0.7921], ["Tm", 0.1557, 0.7309, 0.8597], ["Tm", 0.8679, 0.7013, 0.5561], ["O", 0.5676, 0.9634, 0.6545], ["Ga", 0.6163, 0.1148, 0.6617], ["O", 0.3718, 0.4429, 0.8889], ["O", 0.9259, 0.2714, 0.9631], ["O", 0.5186, 0.1537, 0.6154], ["O", 0.3342, 0.2721, 0.719], ["Tm", 0.0312, 0.9131, 0.5174], ["O", 0.2634, 0.49, 0.5528], ["O", 0.0548, 0.8578, 0.8322], ["O", 0.4782, 0.5322, 0.6117], ["O", 0.0336, 0.1655, 0.7922], ["O", 0.5651, 0.3686, 0.677], ["O", 0.237, 0.2327, 0.8698], ["Tm", 0.2438, 0.4095, 0.6906], ["Ga", 0.8695, 0.8296, 0.7137], ["Ga", 0.985, 0.088, 0.6963], ["O", 0.5716, 0.9708, 0.5512], ["Tm", 0.5462, 0.7139, 0.5155], ["Tm", 0.3314, 0.7042, 0.7528], ["O", 0.0046, 0.3806, 0.8927], ["O", 0.3469, 0.9473, 0.5821], ["O", 0.0607, 0.6837, 0.5665], ["O", 0.6025, 0.6382, 0.4602], ["O", 0.2111, 0.6094, 0.4775], ["Ga", 0.3225, 0.2423, 0.5359], ["O", 0.6789, 0.3623, 0.5917], ["O", 0.6467, 0.6569, 0.9623], ["O", 0.5357, 0.0823, 0.8019], ["O", 0.9158, 0.7245, 0.6727], ["Tm", 0.8187, 0.3337, 0.9019], ["O", 0.776, 0.141, 0.7999], ["O", 0.4438, 0.1909, 0.9088], ["Ga", 0.0034, 0.4217, 0.6921], ["O", 0.5172, 0.6744, 0.8747], ["O", 0.883, 0.3512, 0.4741], ["Tm", 0.1066, 0.5274, 0.7927], ["O", 0.7575, 0.1314, 0.557], ["O", 0.8548, 0.4295, 0.6749], ["Tm", 0.5351, 0.3448, 0.8926], ["Ga", 0.2736, 0.4767, 0.4961], ["Tm", 0.1828, 0.1966, 0.7547], ["O", 0.316, 0.0417, 0.6532], ["O", 0.3873, 0.7136, 0.5496], ["O", 0.3999, 0.1143, 0.5202], ["O", 0.898, 0.4993, 0.947], ["O", 0.4839, 0.8416, 0.9495], ["O", 0.6033, 0.4626, 0.8349], ["Tm", 0.4841, 0.3522, 0.6193], ["O", 0.6686, 0.4352, 0.9254], ["Tm", 0.9461, 0.0757, 0.9346], ["O", 0.0272, 0.0932, 0.6399], ["Ga", 0.704, 0.5081, 0.5737], ["Ga", 0.9221, 0.4137, 0.5251], ["O", 0.2787, 0.6587, 0.6236], ["Tm", 0.6842, 0.5993, 0.8769], ["O", 0.5697, 0.1324, 0.9839], ["Tm", 0.4734, 0.0322, 0.9397], ["O", 0.8219, 0.5268, 0.5358], ["Ga", 0.5334, 0.4161, 0.5162], ["O", 0.9371, 0.8326, 0.7623], ["O", 0.1711, 0.7607, 0.7182], ["O", 0.7429, 0.924, 0.8242], ["Tm", 0.6253, 0.2653, 0.8053], ["Tm", 0.771, 0.6086, 0.6711], ["O", 0.8151, 0.4752, 0.8614], ["Ga", 0.671, 0.691, 0.7611], ["O", 0.8839, 0.886, 0.5671], ["O", 0.3877, 0.3258, 0.9792], ["O", 0.9692, 0.3429, 0.5717], ["O", 0.5307, 0.9379, 0.7401], ["O", 0.4476, 0.957, 0.8786], ["O", 0.4282, 0.4794, 0.4807], ["O", 0.9228, 0.1753, 0.8806], ["O", 0.9159, 0.8699, 0.9705], ["O", 0.185, 0.8128, 0.5121], ["O", 0.6073, 0.7029, 0.6757], ["O", 0.2003, 0.3534, 0.8004], ["Tm", 0.9695, 0.5627, 0.8825], ["O", 0.6359, 0.3074, 0.5038], ["O", 0.3027, 0.0607, 0.9507], ["Tm", 0.2187, 0.7942, 0.5803], ["O", 0.0712, 0.5342, 0.724], ["O", 0.7668, 0.0754, 0.9368], ["O", 0.0991, 0.1356, 0.9771], ["O", 0.1433, 0.5496, 0.8574], ["O", 0.3039, 0.3706, 0.6319], ["O", 0.2539, 0.3186, 0.4931], ["O", 0.7607, 0.623, 0.6052], ["O", 0.195, 0.7005, 0.7946], ["O", 0.0393, 0.4942, 0.4988], ["O", 0.8279, 0.7102, 0.8876], ["Ga", 0.3612, 0.587, 0.581], ["Ga", 0.0842, 0.652, 0.5099], ["Tm", 0.7792, 0.0675, 0.8632], ["O", 0.7149, 0.8293, 0.7328], ["Tm", 0.1515, 0.396, 0.593], ["Tm", 0.2476, 0.9092, 0.6919], ["O", 0.4542, 0.3193, 0.5523], ["O", 0.9561, 0.7396, 0.4968], ["O", 0.2108, 0.2271, 0.5734], ["O", 0.3065, 0.1001, 0.7895], ["Ga", 0.4428, 0.0111, 0.6224], ["O", 0.7295, 0.6702, 0.813], ["Tm", 0.2749, 0.2402, 0.9338], ["O", 0.6794, 0.2405, 0.8694], ["O", 0.0973, 0.3007, 0.7063], ["O", 0.5331, 0.3779, 0.762], ["Tm", 0.8229, 0.5029, 0.7957]]}, "definitions": "The barrier for holes is the channel's valence edge less the insulator's, and that for electrons is the insulator's conduction edge less the channel's. By our own rule, the glass's valence edge passes over one filled level for every 20 anions, which in oxides usually puts it 0.2 to 0.7 eV under the highest, and with nitrogen can put it further. Its conduction edge passes over up to as many empty levels that are spread over fewer than ten atoms.", "run_times": ["r²SCAN and HSE06 on the channel's crystal in our DFT code (8 atoms): 279 s on 16 vCPUs (AMD EPYC).", "melt, quench and vibrations of the glass with PET-MAD, 6 runs (105 atoms): 3,991 to 8,669 s each on 4 vCPUs (AMD EPYC).", "r²SCAN relaxation of the glass in our DFT code, 6 runs (105 atoms): 223 to 891 s each on 16 vCPUs (AMD EPYC, Intel Xeon).", "levels of the glass in our DFT code, once with HSE06 and twice with dielectric-dependent PBE0, 6 runs (105 atoms): 265 to 707 s each on 16 vCPUs (AMD EPYC, Intel Xeon).", "melt and quench of the insulator on the channel with PET-MAD, 10 runs (250 atoms): 590 to 1,364 s each on 16 vCPUs (AMD EPYC, Intel Xeon).", "r²SCAN relaxation of the stack in our DFT code, 10 runs (250 atoms): 371 to 1,033 s each on 16 vCPUs (AMD EPYC, Intel Xeon)."]}